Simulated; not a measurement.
{"formula": "Rh3Si4", "space_group": "Pnma", "property": "electron–phonon coupling and superconductivity", "method": {"name": "Harmonic phonons and their coupling to the electrons by linear response in PBEsol, without spin–orbit coupling, and then the isotropic Eliashberg equations, with an assumed μ* of 0.13, the conventional value (arXiv:cond-mat/9604124), which we take at the phonons' root mean square energy", "program": "dft", "known_error": "In our tests on 33 superconductors, which were without spin–orbit coupling, it missed the measured transition temperatures by a factor of about two on average, and 19 values of λ that are inferred from experiment by a factor of 1.4."}, "notes": ["The mesh of phonons stands for a supercell 12 Å wide. The electrons' smearing of 0.4 eV, with which the phonons were calculated, can hide a weak charge-density wave. For the sums over the Fermi surface, the phonons and their coupling were interpolated onto a much denser mesh.", "A transition temperature of zero means that none was found down to 0.1 K.", "It's in PBEsol since the DFT code's linear response in r²SCAN, as we've set it up, could have outlasted the time that we give a run."], "values": {"electron_phonon_coupling_lambda": 0.23, "lambda_by_the_element_that_moves": {"Rh": 0.15, "Si": 0.08}, "three_lowest_branches_share_of_lambda_percent": 14, "most_strongly_coupled_share_of_the_zone_that_gives_half_of_lambda_percent": 44, "superconducting_temperature_K": 0.0, "superconducting_temperature_at_other_mu_star_K": {"0.10": 0, "0.16": 0}, "superconducting_temperature_anisotropic_K": 0.0, "sommerfeld_coefficient_with_phonon_enhancement_mJ_per_K2_per_mol_of_formula_units": 2.5, "states_of_both_spins_at_fermi_level_per_eV_per_atom": 0.12, "plasma_energy_eV": 3.2, "root_mean_square_fermi_speed_1e6_m_per_s": 0.66, "coupling_weighted_logarithmic_mean_phonon_energy_meV": 19, "coupling_weighted_root_mean_square_phonon_energy_meV": 26, "lambda_times_mean_square_phonon_energy_meV2": 160, "phonon_energy_below_which_half_of_lambda_lies_meV": 16, "highest_phonon_energy_meV": 58}, "structure": {"cell": {"a": 18.81, "b": 3.622, "c": 5.828}, "sites": [["Rh", "4c", 0.0322, 0.25, 0.1884], ["Rh", "4c", 0.1763, 0.25, 0.0051], ["Rh", "4c", 0.3256, 0.25, 0.1147], ["Si", "4c", 0.1431, 0.25, 0.3881], ["Si", "4c", 0.2683, 0.25, 0.7231], ["Si", "4c", 0.4098, 0.25, 0.4296], ["Si", "4c", 0.4507, 0.25, 0.9806]], "relaxed_in": "r²SCAN", "starting_structure": "a calculated one from the Materials Project"}, "ground_state": {"method": "r²SCAN", "program": "dft", "energy_above_hull_meV_per_atom": 0, "magnetic_order": "none"}, "notes_on_the_results": {"notes": ["The values aren't for the structure given, but for the one to which it relaxes again in PBEsol, where its volume is 1.1% smaller.", "With an eighth of the points on the mesh for the Fermi surface, λ comes out 1% lower. The full mesh's density of states is within 3% of the converged one. The phonons' own mesh wasn't refined. At q = (0, 0, 0.5), q = (0, 0.5, 0), q = (0.5, 0, 0), q = (0.5, 0, 0.5), q = (0.5, 0.5, 0) and q = (0.5, 0.5, 0.5) in the reciprocal axes of the cell that is given, where a distortion would double the primitive cell, the phonons are merely interpolated, so an instability there could be missed."]}, "run_times": {"this_property": ["PBEsol single point (28 atoms, 24 k-points): 12 s on 4 vCPUs (Intel Xeon).", "PBEsol single point (28 atoms, 252 k-points): 31 s on 16 vCPUs (Intel Xeon).", "PBEsol relaxation (28 atoms, 120 k-points, 5 steps): 23 s on 16 vCPUs (Intel Xeon).", "PBEsol DFPT electron–phonon coupling with its ground state, Boltzmann resistivity and Eliashberg equations (28 atoms, 162 k-points, 6-point q-mesh, 3,072-point fine k- and q-mesh): 7.8 h on 60 vCPUs (Intel Xeon).", "Together these used 470 vCPU-hours."]}}